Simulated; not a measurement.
{"formula": "YAgBi2", "space_group": "P4/nmm", "property": "relaxed structure and formation energy", "method": {"name": "r²SCAN+rVV10", "program": "our DFT code", "known_error": "On compounds with a large volume per atom in our tests, it missed measured formation enthalpies by 0.06 eV per atom and volumes by 1.7% on average. Its competing phases and elements may have used any of our builds. Put on one zero, their energies agreed within 0.13 meV per atom in nine of ten, but about one magnetic run in fifty ended in another state."}, "notes": ["A learned potential took the relaxation's first steps, and DFT finished it. No distortion of lower symmetry was looked for, except any that an order of spins or orbitals brings, so the crystal may be unstable against one.", "The values with spin–orbit coupling rest on a further run, with no atom moved. All the others leave it out. In our tests on six compounds, our DFT code and VASP differed by 0.01 eV per atom on average in the coupling's effect on the formation energy.", "The hull is built from a list of measured and predicted phases of these elements, in the same method. Most of those were relaxed by a learned potential and then loosely by DFT, which in a few left the potential's cell as it was.", "In our tests the cohesive energies of 22 transition metals missed by 0.4 eV per atom on average, and a compound carries its elements' errors in proportion.", "Without spin–orbit coupling, which lowers free atoms of Tl, Pb, Bi and Po, the cohesive energy is too high.", "A label such as Bi1 counts that element's sites, in the structure's order.", "The formation energy is relative to hcp Y (ferromagnetic in r²SCAN+rVV10, unlike the real metal; the moments lower that metal by about 40 meV per Y atom), fcc Ag and rhombohedral Bi.", "Our list of phases has no other structure of this formula, so none was compared."], "structure": {"origin_choice": 2, "cell": {"a": 4.46, "c": 10.436}, "sites": [["Y", "2c", 0.25, 0.25, 0.2556], ["Ag", "2a", 0.75, 0.25, 0], ["Bi", "2b", 0.75, 0.25, 0.5], ["Bi", "2c", 0.25, 0.25, 0.8135]], "relaxed_in": "r²SCAN+rVV10", "before_relaxation": {"source": "a calculated one, made by putting other elements into a structure from the Materials Project or the Crystallography Open Database and relaxing it with the learned potential PET-OMat", "space_group": "P4/nmm", "origin_choice": 2, "cell": {"a": 4.553, "c": 10.331}, "sites": [["Y", "2c", 0.25, 0.25, 0.2505], ["Ag", "2a", 0.75, 0.25, 0], ["Bi", "2b", 0.75, 0.25, 0.5], ["Bi", "2c", 0.25, 0.25, 0.8093]]}}, "values": {"formation_energy_eV_per_atom": -0.535, "energy_above_hull_meV_per_atom": 36, "cohesive_energy_eV_per_atom": 3.69, "band_gap_eV": 0.0, "states_at_fermi_level_per_eV_per_atom": null, "unenhanced_sommerfeld_coefficient_mJ_per_K2_per_mol_of_atoms": null, "density_g_per_cm3": 9.84, "volume_Å3_per_atom": 25.95, "magnetic_order": "none", "formation_energy_with_spin_orbit_eV_per_atom": -0.515, "band_gap_with_spin_orbit_eV": 0.0, "states_at_fermi_level_with_spin_orbit_per_eV_per_atom": null, "dimensions_of_bonding": 3, "is_polar": false, "nearest_neighbours_Å": {"Ag–Bi": 2.96, "Bi–Bi": 3.15, "Y–Bi": 3.24}, "neighbours": {"Y": "8 Bi (4 at 3.24 and 4 at 3.39 Å) and 4 Ag at 3.48 Å [distorted cuboctahedron]", "Ag": "4 Bi at 2.96 Å, 4 Ag at 3.15 Å and 4 Y at 3.48 Å", "Bi1": "4 Bi at 3.15 Å and 4 Y at 3.39 Å", "Bi2": "4 Ag at 2.96 Å and 4 Y at 3.24 Å"}, "lowest_mixture_of_other_formulas": [{"formula": "YBi", "space_group": "Fm-3m", "share_of_atoms": 0.5, "formation_energy_eV_per_atom": -1.141, "structure_is_from": "the Materials Project"}, {"formula": "Ag", "share_of_atoms": 0.25}, {"formula": "Bi", "share_of_atoms": 0.25}], "energy_above_that_mixture_meV_per_atom": 36}, "notes_on_the_results": {"notes": ["The relaxed crystal is itself among the listed phases, one built by analogy with a form of YAgSb₂.", "No lower state came from starting with parallel spins.", "No value is given for the states at the Fermi level or the Sommerfeld coefficient, since the k-mesh may be too coarse for them."]}, "run_times": {"relaxation_and_ground_state": ["The learned potential PET-MAD, first guess at the structure, which DFT may not use (8 atoms): 15 s on 4 vCPUs (Intel Xeon).", "Our DFT code, r²SCAN+rVV10 single point, 2 runs (8 atoms): 13 s (75 k-points, spin-polarised) and 14 s (192 k-points, light settings) on 4 vCPUs (Intel Xeon).", "Our DFT code, r²SCAN+rVV10 single point, 2 runs (8 atoms): 3 s (192 k-points, spin-polarised, light settings) and 3 s (432 k-points) on one H100 GPU.", "Our DFT code, r²SCAN+rVV10 single point (8 atoms, 192 k-points, spin-polarised, light settings): 16 s on 16 vCPUs (Intel Xeon).", "Our DFT code, r²SCAN+rVV10 relaxation, 2 runs (8 atoms, 5 steps): 19 s (192 k-points) and 60 s (432 k-points) on 4 vCPUs (Intel Xeon).", "Our DFT code, r²SCAN+rVV10 single point with band energies (8 atoms, 256 k-points, bands at 121 k-points): 22 s on 4 vCPUs (Intel Xeon 6975P-C).", "Our DFT code, r²SCAN+rVV10 single point with density of states (8 atoms, 147 k-points, 1,176-point k-mesh for the density of states): 14 s on 4 vCPUs (AMD EPYC 9R45).", "Our DFT code, r²SCAN+rVV10+SOC single point with density of states (8 atoms, 147 k-points, 1,176-point k-mesh for the density of states): 3 s on one H100 GPU.", "Together these used 15 vCPU-minutes and 10 s of an H100."]}}